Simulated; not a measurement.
{"formula": "EuS", "space_group": "Fm-3m", "property": "the optical frequencies, with the atoms that move in each", "method": {"name": "lattice dynamics at Γ, starting from the crystal as relaxed in PBE+D3", "program": "our DFT code", "run_in": "PBE+D3", "as_run": ["Our DFT code calculated the vibrations at Γ by perturbation theory in PBE+D3, for the relaxed crystal, in its magnetic order."], "in_general": "The harmonic frequencies at the zone centre of the primitive cell are calculated in the ground state's own method and magnetic order, for a metal or an insulator. They leave out the longitudinal shift, anharmonicity and the rest of the zone, so they can't show that a crystal is stable. Against 15 or more crystals' measurements, r²SCAN's and HSE06's highest frequency was typically 2 or 3% off, more if soft. Our DFT code gives the force constants, or VASP the forces on displaced atoms, from which our own scripts take them. The scripts impose the crystal's symmetry and the acoustic sum rule, and find the modes.", "caveats": ["The ground state's runs didn't search the filling of the open d or f shell, so a state of lower energy, perhaps with a gap, may have been missed."]}, "notes": ["Our DFT code calculated the vibrations at Γ by perturbation theory in PBE+D3, for the relaxed crystal, in its magnetic order."], "structure": {"cell": {"a": 5.763}, "sites": [["Eu", "4a", 0, 0, 0], ["S", "4b", 0.5, 0.5, 0.5]], "relaxed_in": "PBE+D3", "starting_structure": "a measured one from the Crystallography Open Database"}, "values": {"lowest_optical_vibration_at_Γ_in_cm⁻¹": 216, "highest_vibration_at_Γ_without_the_longitudinal_shift_in_cm⁻¹": 216}, "notes_on_the_results": {"notes": ["Optical vibrations at Γ in cm⁻¹: 216 (×3). Its kinetic energy is 83% S and 17% Eu.", "Each element's frequency in cm⁻¹, if one of its atoms moved in every primitive cell, all in step, with the other atoms held, as a root mean square over sites and directions: Eu 90 and S 196. The root mean square of all the frequencies at Γ, with the three acoustic ones as zero, is 153 cm⁻¹."]}, "run_times": {"this_calculation": ["Our DFT code, PBE+D3 DFPT Γ-point phonons with their ground state (2 atoms, 16×16×16 k-mesh, spin-polarised): 53 s on 16 vCPUs (Intel Xeon)."]}}